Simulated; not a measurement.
{"formula": "CoSn4", "space_group": "P4/mmm", "property": "magnetic ground state among collinear orders", "method": {"name": "r²SCAN", "program": "dft", "known_error": "On metals of V to Ni other than oxides and halides in our tests, it told rightly whether a magnet has a net moment or is an antiferromagnet in 82 of 96, made strong magnets' net moments 14% too large on average, and gave moments to 13 of 22 that have no magnetic order. Its competing phases and elements may have used one too. Put on one zero, their energies agreed within 0.13 meV per atom in nine of ten, but about one magnetic run in fifty ended in another state."}, "notes": ["The moments are spins alone, and a site's is that within a sphere whose radius is about 0.4 of its atom's shortest bond.", "The values with spin–orbit coupling rest on a further run, with no atom moved and the spins started along c. All the others leave it out.", "r²SCAN puts the magnetic metals Cr, Fe and Co too low in energy beside many of their compounds, so one that has been made can seem unstable, most of all where that element is among its competing phases. r²SCAN puts grey tin, the reference for Sn, about 0.1 eV per atom too far below white tin, the metal (against the real difference in Mehl et al., arXiv:2010.07168). So a metal's formation energy can be about 0.1 eV too high for each Sn atom, as our fit to measured intermetallics also finds, with a wide scatter. That changes its energy above the hull only where elemental Sn is a competing phase.", "r²SCAN can give a metal moments that are too large, or that the real one lacks, and can choose the wrong order."], "caution": "Some of these results are doubtful; see the notes after them.", "structure": {"cell": {"a": 4.381, "c": 6.04}, "sites": [["Co", "1a", 0, 0, 0], ["Sn", "4i", 0, 0.5, 0.2557]], "relaxed_in": "r²SCAN", "starting_structure": "a calculated one from the Alexandria database"}, "values": {"magnetic_order": "antiferromagnetic", "kind_of_order_is_decided_in_this_method": true, "net_moment_μB_per_formula_unit": 0.0, "site_moments_μB": {"Co": [0.86, -0.86]}, "with_spin_orbit": {"sizes_of_spin_moments_μB": {"Co": 0.91}}, "without_it_on_the_same_k_points": {"sizes_of_spin_moments_μB": {"Co": 0.9}}, "list_of_orders": [{"order": "parallel spins", "energy_meV_per_magnetic_atom": 0}, {"order": "the ground state's order (spins opposed in all of the Co–Co pairs at 4.39 Å, all at 6.02 Å and none at 6.21 Å)", "energy_meV_per_magnetic_atom": 2.8}, {"order": "spins opposed in 1/4 of the Co–Co pairs at 4.39 Å, none at 6.02 Å and half at 6.21 Å", "energy_meV_per_magnetic_atom": 5.6}, {"order": "spins opposed in half of the Co–Co pairs at 4.39 Å, none at 6.02 Å and all at 6.21 Å", "energy_meV_per_magnetic_atom": 15.1}]}, "ground_state": {"method": "r²SCAN", "program": "dft", "energy_above_hull_meV_per_atom": 90}, "notes_on_the_results": {"notes": ["By their coarse meshes of k-points, the list's energies can be several meV off.", "The crystal's relaxation moved far from the starting structure.", "The crystal's relaxation began in space group P4/nbm with 10 atoms in the primitive cell, and ended within 0.03 Å of the higher symmetry of space group P4/mmm.", "Spins are opposed in all of the Co–Co pairs at 4.38 Å and in all at 6.04 Å. The spins form alternating (111) layers, 2.8 Å apart.", "This is the lowest state found from ten collinear starts. The list's distances and energies, per Co, are from rougher runs with fewer k-points, on the structure relaxed from parallel spins. With the two compared states relaxed and with the full k-points, this state lies 9.4 meV per Co below parallel spins. The list leaves out further states, from +21 up."]}}